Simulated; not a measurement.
{"conductor": "RhAl (CsCl type)", "boundary": "Σ43 (335)[1-10] symmetric tilt boundary", "disorientation_deg": 60.8, "series": ["The resistance of grain boundaries in RhAl (CsCl type): symmetric tilt about [1-10]", "The resistance of the Σ43 (335)[1-10] symmetric tilt boundary in cubic conductors"], "method": "Landauer transmission at zero bias between two semi-infinite perfect crystals, from plane-wave PAW DFT in our DFT code, in r²SCAN, PBEsol and LAK (the meta-GGA of Lebeda, Aschebrock and Kümmel), all on one structure. The junction's potential comes from a slab of 239 atoms, with about 15 Å or more of each crystal, k-points that span 57 Å or more, Fermi–Dirac occupations at 300 K and no search for lower electronic states. Each crystal's potential comes from a bulk run of its own. The plane waves fade out smoothly around 450 eV in r²SCAN, 360 eV in PBEsol and 570 eV in LAK. The conductance per area, G, is averaged over the electrons' energies at 300 K, with the atoms at rest, and is summed over 580 inequivalent k-points in r²SCAN, which the program refined. With G₁ and G₂ the perfect crystals' ballistic conductances, the specific resistance is 1/G − (1/G₁ + 1/G₂)/2, a formula that takes the arriving electrons' directions to be randomised. 1 fΩ m² is 10⁻¹⁵ Ω m². In r²SCAN, PBEsol and LAK we left out the program's second self-consistent run, at 300 K and on refined k-points.", "structure_found_by": "The clean boundary is flat, ordered and at 0 K. 326 trials on interatomic potentials, ranked by the learned potential PET-MAD, proposed its forms, at the crystal's own composition. r²SCAN relaxed the best in a periodic bicrystal, whose boundaries are about 13 Å apart, and this is the lowest that ended soundly, or the simplest that ties with it. It was then set between two perfect crystals at r²SCAN's lattice, which were held at the offset of that bicrystal's grains, and r²SCAN relaxed the 25 Å between them again, in a slab with about 7 Å or more of each.", "tests": "On 15 ordered grain boundaries in 11 conductors, 25 Å of each crystal in the slab changed the resistance by at most 0.5%. Relaxing a region about 10 Å thicker around each of those boundaries changed its resistance by at most 2%. As a second code, SIESTA with TBtrans repeated 200 of our smaller ordered boundaries in PBEsol, on the same structures and by the same formula. Of those, 95 had a guest, and 183 were drawn at random. It gave no result on 2 more. Our DFT code's whole resistance differed from SIESTA's by a median 1.3%, and by at most 20%.", "lab_check": "We found no usable measurement of the resistance of a boundary or fault in such a compound. On elemental metals' clean boundaries this method missed its lab check, as in earlier studies, since real polycrystals resisted up to several times as much.", "doubts": ["Some of these results are doubtful; see the notes after them."], "results": {"r²SCAN": {"specific_resistance_fOhm_m2": 2.68, "conductance_per_fOhm_m2": 0.1981, "perfect_crystal's_ballistic_conductance_per_fOhm_m2": 0.423, "percent_of_channels_reflected": 53.1, "program's_estimate_of_the_k_sum's_error_in_the_conductance_percent": 0.6}, "PBEsol": {"specific_resistance_fOhm_m2": 2.6, "conductance_per_fOhm_m2": 0.2035, "perfect_crystal's_ballistic_conductance_per_fOhm_m2": 0.432, "percent_of_channels_reflected": 52.9, "program's_estimate_of_the_k_sum's_error_in_the_conductance_percent": 0.6}, "LAK": {"specific_resistance_fOhm_m2": 2.84, "conductance_per_fOhm_m2": 0.1893, "perfect_crystal's_ballistic_conductance_per_fOhm_m2": 0.409, "percent_of_channels_reflected": 53.7, "program's_estimate_of_the_k_sum's_error_in_the_conductance_percent": 0.6}}, "range_across_methods_as_percent_of_their_mean": 8.8, "resistivity_that_one_such_boundary_across_a_line_every_10_nm_would_add_uOhm_cm": {"r²SCAN": 26.8, "PBEsol": 26.0, "LAK": 28.4}, "copper_calculated_likewise": {"boundary": "Σ5 (210)[001] symmetric tilt boundary", "specific_resistance_fOhm_m2": {"r²SCAN": 0.142, "PBEsol": 0.14, "LAK": 0.146}, "this_boundary's_over_that": {"r²SCAN": 19, "PBEsol": 19, "LAK": 19}}, "the_boundary": {"about": "In r²SCAN, for the clean boundary in the periodic bicrystal. A bond joins unlike atoms within 3.22 Å. An atom is disturbed if its neighbours lie, as a root mean square, over a tenth of the shortest bond from their places in either grain.", "lattice_constants_A": [2.979, 2.979, 2.979], "energy_J_m2": 1.456, "excess_volume_A3_per_A2": 0.33, "repeat's_area_A2": 58.2, "the_boundary's_plane_is": "a mirror", "disturbed_atoms_per_nm2": 29.2, "net_bonds_missing_per_nm2": 10.3, "shortest_distances_A": {"bicrystal": {"Al–Al": 2.41, "Al–Rh": 2.42, "Rh–Rh": 2.69}, "bulk": {"Al–Al": 2.98, "Al–Rh": 2.58, "Rh–Rh": 2.98}}}, "its_electrons": {"method": "r²SCAN", "percent_reflected_at_0.15_eV_below_the_Fermi_level_at_it_and_0.15_eV_above": [52, 53, 52]}, "structure": {"repeat_in_the_plane_A": [[4.2123, 0.0, 0.0], [2.1061, 13.8109, 0.0]], "lower_crystal": {"fills_the_heights_below_A": 0.278, "vectors_A": [[4.2123, 0.0, 0.0], [2.1061, 13.8109, 0.0], [0.0, 5.139, 0.4542]], "atoms_A": [["Rh", 1.053, 6.263, 3.798], ["Al", 1.053, 6.905, 6.296]]}, "atoms_between_A": [["Al", 3.159, 9.147, 0.373], ["Rh", 3.159, 11.721, 0.612], ["Al", 1.053, 0.485, 0.836], ["Rh", 1.053, 3.052, 1.076], ["Al", 1.053, 5.614, 1.3], ["Rh", 5.265, 8.176, 1.524], ["Al", 5.265, 10.751, 1.732], ["Rh", 5.265, 13.332, 1.971], ["Al", 3.159, 2.092, 2.211], ["Rh", 3.159, 4.653, 2.443], ["Al", 3.159, 7.21, 2.662], ["Rh", 3.159, 9.783, 2.865], ["Al", 3.159, 12.367, 3.094], ["Rh", 1.053, 1.133, 3.34], ["Al", 1.053, 3.694, 3.594], ["Rh", 1.053, 6.244, 3.81], ["Al", 5.265, 8.809, 4.004], ["Rh", 5.265, 11.394, 4.21], ["Al", 3.159, 0.174, 4.464], ["Rh", 3.159, 2.743, 4.717], ["Al", 3.159, 5.284, 4.974], ["Rh", 3.159, 7.84, 5.149], ["Al", 3.159, 10.414, 5.336], ["Rh", 3.159, 13.016, 5.573], ["Al", 1.053, 1.789, 5.864], ["Rh", 1.053, 4.33, 6.116], ["Al", 1.053, 6.867, 6.32], ["Rh", 5.265, 9.438, 6.465], ["Al", 5.265, 12.028, 6.655], ["Rh", 3.159, 0.833, 6.944], ["Al", 3.159, 3.381, 7.299], ["Rh", 3.159, 5.904, 7.487], ["Al", 3.159, 8.462, 7.647], ["Rh", 3.159, 11.046, 7.777], ["Al", 3.159, 13.682, 8.066], ["Rh", 1.053, 2.436, 8.389], ["Al", 1.053, 4.943, 8.719], ["Rh", 5.265, 7.498, 8.78], ["Al", 5.265, 10.058, 8.921], ["Rh", 5.265, 12.674, 9.047], ["Al", 3.159, 1.484, 9.541], ["Rh", 3.159, 3.95, 9.913], ["Al", 3.159, 6.521, 10.063], ["Rh", 3.159, 9.085, 10.101], ["Al", 3.159, 11.685, 10.21], ["Rh", 1.053, 0.503, 10.508], ["Al", 1.053, 2.964, 11.131], ["Rh", 1.053, 5.573, 11.172], ["Al", 5.265, 8.142, 11.253], ["Rh", 5.265, 10.741, 11.254], ["Al", 5.265, 13.292, 11.387], ["Al", 3.159, 4.63, 12.592], ["Al", 3.159, 9.838, 12.592], ["Rh", 3.159, 1.949, 12.592], ["Rh", 3.159, 7.247, 12.592], ["Rh", 3.159, 12.346, 12.592], ["Al", 5.265, 13.292, 13.798], ["Rh", 5.265, 10.741, 13.931], ["Al", 5.265, 8.142, 13.932], ["Rh", 1.053, 5.573, 14.013], ["Al", 1.053, 2.964, 14.054], ["Rh", 1.053, 0.503, 14.677], ["Al", 3.159, 11.685, 14.975], ["Rh", 3.159, 9.085, 15.084], ["Al", 3.159, 6.521, 15.122], ["Rh", 3.159, 3.95, 15.272], ["Al", 3.159, 1.484, 15.644], ["Rh", 5.265, 12.674, 16.138], ["Al", 5.265, 10.058, 16.264], ["Rh", 5.265, 7.498, 16.405], ["Al", 1.053, 4.943, 16.466], ["Rh", 1.053, 2.436, 16.796], ["Al", 3.159, 13.682, 17.119], ["Rh", 3.159, 11.046, 17.408], ["Al", 3.159, 8.462, 17.538], ["Rh", 3.159, 5.904, 17.698], ["Al", 3.159, 3.381, 17.886], ["Rh", 3.159, 0.833, 18.241], ["Al", 5.265, 12.028, 18.53], ["Rh", 5.265, 9.438, 18.72], ["Al", 1.053, 6.867, 18.865], ["Rh", 1.053, 4.33, 19.069], ["Al", 1.053, 1.789, 19.321], ["Rh", 3.159, 13.016, 19.612], ["Al", 3.159, 10.414, 19.849], ["Rh", 3.159, 7.84, 20.036], ["Al", 3.159, 5.284, 20.211], ["Rh", 3.159, 2.743, 20.468], ["Al", 3.159, 0.174, 20.721], ["Rh", 5.265, 11.394, 20.975], ["Al", 5.265, 8.809, 21.181], ["Rh", 1.053, 6.244, 21.375], ["Al", 1.053, 3.694, 21.591], ["Rh", 1.053, 1.133, 21.845], ["Al", 3.159, 12.367, 22.091], ["Rh", 3.159, 9.783, 22.32], ["Al", 3.159, 7.21, 22.523], ["Rh", 3.159, 4.653, 22.742], ["Al", 3.159, 2.092, 22.974], ["Rh", 5.265, 13.332, 23.214], ["Al", 5.265, 10.751, 23.453], ["Rh", 5.265, 8.176, 23.661], ["Al", 1.053, 5.614, 23.885], ["Rh", 1.053, 3.052, 24.109], ["Al", 1.053, 0.485, 24.349], ["Rh", 3.159, 11.721, 24.573], ["Al", 3.159, 9.147, 24.812]], "upper_crystal": {"fills_the_heights_above_A": 24.907, "vectors_A": [[-4.2123, 0.0, 0.0], [-2.1061, -13.8109, 0.0], [0.0, -5.139, 0.4542]], "atoms_A": [["Rh", 1.053, 7.548, 16.391], ["Al", 1.053, 6.905, 18.889]]}}, "notes_on_the_results": {"doubts": ["In the transmission's longer slab r²SCAN leaves a force of 0.11 eV/Å on a relaxed atom."]}, "run_times": ["r²SCAN relaxation between two leads, in our DFT code (169 atoms): 101 s on 32 vCPUs (AMD EPYC).", "r²SCAN transmission in our DFT code (239 atoms): 5,453 s on 32 vCPUs (Intel Xeon).", "PBEsol transmission in our DFT code (239 atoms): 1,633 s on 32 vCPUs (AMD EPYC).", "LAK transmission in our DFT code (239 atoms): 15,075 s on 32 vCPUs (Intel Xeon)."]}